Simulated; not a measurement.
{"formula": "GdAlO3", "space_group": "Pnma", "property": "the electronic and static permittivities, Born charges and optical vibrations at Γ", "method": {"name": "the dielectric response, starting from the crystal as relaxed in r²SCAN0", "program": "our DFT code", "run_in": "PBEsol", "as_run": ["Perturbation theory here doesn't take r²SCAN0 with spin, so the crystal was relaxed again in PBEsol. Its cell is then 1.0% larger, and its gap on the k-mesh is 3.49 eV."], "in_general": "Perturbation theory gives the electronic permittivity and Born charges, without dispersion corrections. Where it can't take the ground state's functional, the crystal is relaxed in another. Harmonic vibrations give the ions' part. Against measurements, r²SCAN's electronic permittivity was typically 5% off (HSE06's 2%), at worst 31% high or 66% low, and the top frequency 3%. Across 120 crystals, r²SCAN's static permittivity was typically 4% off below 20, and 21% above. Our DFT code gives the electrons' response and force constants. A repeat uses VASP. Our own scripts take slopes where VASP gives only forces or Berry phases, impose symmetry and sum rules, find the modes, and apply Gonze and Lee's formulas.", "caveats": ["In our tests on other crystals, without a U, PBEsol's electronic permittivity was typically 10% above measurement, and more at narrow gaps."]}, "notes": ["Our DFT code calculated the response to a field and the vibrations at Γ by perturbation theory in PBEsol, for the relaxed crystal, in its magnetic order."], "values": {"electronic_permittivity": 4.57, "static_permittivity": 19.9, "refractive_index": 2.138, "birefringence": 0.034, "lowest_optical_vibration_at_Γ_in_cm⁻¹": 95, "highest_vibration_at_Γ_without_the_longitudinal_shift_in_cm⁻¹": 723, "highest_vibration_at_Γ_with_the_longitudinal_shift_in_cm⁻¹": 725}, "structure": {"cell": {"a": 5.276, "b": 7.403, "c": 5.225}, "sites": [["Gd", "4c", 0.0381, 0.25, 0.4916], ["Al", "4a", 0, 0, 0], ["O", "4c", 0.4859, 0.25, 0.572], ["O", "8d", 0.2159, 0.5383, 0.7163]], "relaxed_in": "r²SCAN0", "starting_structure": "a measured one from the Crystallography Open Database"}, "notes_on_the_results": {"notes": ["Perturbation theory here doesn't take r²SCAN0 with spin, so the crystal was relaxed again in PBEsol. Its cell is then 1.0% larger, and its gap on the k-mesh is 3.49 eV. In our tests on other crystals, without a U, PBEsol's electronic permittivity was typically 10% above measurement, and more at narrow gaps.", "Electronic permittivity ε∞, with the ions held: 4.57 along a, 4.50 along b and 4.64 along c, with a mean of 4.57. Well below the gap and above the vibrations, the mean gives a refractive index of 2.138, and the birefringence is 0.034.", "Born charges in e, as means over directions: Gd +4.11, Al +2.98, O1 −2.37 (principal values −2.67, −2.34 and −2.09), O2 −2.36.", "Static permittivity, with the ions free and the cell held: 20.1 along a, 19.1 along b and 20.5 along c, with a mean of 19.9. Of the 15.3 that the ions add to the mean, 3.39 comes from the vibration at 202 cm⁻¹ (kinetic energy 51% O, 31% Gd and 18% Al), 3.23 from that at 198 cm⁻¹ (54% O, 30% Gd and 16% Al) and 3.13 from that at 204 cm⁻¹ (48% O, 33% Gd and 18% Al). The lowest vibration that adds 0.1 or more is at 127 cm⁻¹ (90% Gd), and adds 0.26. The polar vibrations' mean frequency, weighted by what each adds and taken over inverse squares, is 231 cm⁻¹.", "Optical vibrations at Γ, without the longitudinal shift, run from 95 to 723 cm⁻¹, and number 57. The lowest one's kinetic energy is 95% Gd, and the highest one's 100% O. With the field that a long polar wave brings, the highest frequency in any direction is 725 cm⁻¹, and that vibration's kinetic energy is 65% O and 34% Al."]}, "run_times": {"this_calculation": ["Our DFT code, PBEsol single point, 2 runs (20 atoms, spin-polarised): 44 s (54 k-points) and 1.8 min (200 k-points) on 4 vCPUs (Intel Xeon).", "Our DFT code, PBEsol relaxation (20 atoms, 54 k-points, spin-polarised, 6 steps): 46 s on 16 vCPUs (Intel Xeon).", "Our DFT code, PBEsol single point with band energies, 3 runs (20 atoms, 200 k-points, spin-polarised): from 16 s (bands at 8 k-points) to 66 s (bands at 81 k-points) on 16 vCPUs, summing to 1.7 min.", "Our DFT code, PBEsol DFPT Γ-point phonons, permittivity and Born charges with their ground state (20 atoms, 54 k-points, 96-point k-mesh for the field's response in a reduced basis, spin-polarised): 5.1 min on 16 vCPUs (AMD EPYC).", "Together these used 2.2 vCPU-hours."]}}